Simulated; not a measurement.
{"film": "amorphous In–Ga oxide (In:Ga = 2:1)", "defect": "one F in place of an O", "series": "F atoms in place of O in amorphous In–Ga oxide (In:Ga = 2:1), from site to site", "method": "Plane-wave PAW DFT in our DFT code, at the one k-point (¼, ¼, ¼) and at the film's own fixed lattice. r²SCAN found the structures, with the middle of a smooth cutoff at 330 eV in the searches and then at 540 eV. HSE06, DD-PBE0 and HISS are single points at those structures, at 510 eV. DD-PBE0 has 1/ε∞ = 0.259 of exact exchange, by the film's calculated ε∞, and HISS is a double range-separated hybrid. An even number of electrons was relaxed without spin, and then tested for a lower magnetic state in r²SCAN, but not in the hybrids. \"HSE06, relaxed\" is no single point, but has each structure converged again in HSE06. At each charge DFT relaxed starting structures about the site. Where a first round of those gave a form of the wanted sort, with an even number of electrons, a learned potential proposed more. The lowest form of that sort was taken, which needn't be the lowest in the cell. Where hops were searched, it then settled, step by step, into any lower minimum that it reaches with its charge kept, either over less than 0.2 eV or, if that minimum is no hop away, by a way no higher than its lowest hop. The film wasn't annealed about it. At +1 it's the ion F⁻ at the chosen O's site, or within 2.5 Å of it. At −1, r²SCAN searched for a form that traps two further electrons on metals, of which one lies within 4.2 Å of that site or of the ion. Where there is none, or the level (+1/−1) lies over the conduction edge, it's a shallow donor as far as this search shows, and any such trap is at most metastable. Its starts had the ion at or beside its site, so that form and level are for an ion that has had no time to diffuse away. Parting into a neutral vacancy and a distant ion is often lower, and is estimated apart, where both were calculated. That adds the vacancy's formation energy to that of the added ion that is its cell's lowest in r²SCAN, with no interaction or barrier. Charge 0 wasn't searched, since all three traps of one electron that we tested gave it to the band in a larger cell. A formation energy has the Fermi level at the same method's conduction edge, counts F from ½F₂ and O from ½O₂ at rest, and has Kumagai and Oba's correction for a charge's images. A level (q/q′) is the Fermi level at which those charges' lowest forms tie. Unless they say otherwise, levels are counted from the same method's conduction edge in the perfect cell, with its atoms at rest, so a positive one is in the band. The valence edge is that cell's highest filled level, and a level under it means that the holes would rather be in the band. Two charges' forms may lie at different places, and what is calculated from both then includes the energy of that move. The edges are from a 2×2×2 mesh through Γ. Electrons that spread over more than a quarter of the atoms are the band's, and give no value. Atoms' charges and spins, lengths and harmonic wavenumbers are r²SCAN's, the last with all but the defect's own atoms held. A free energy adds the ideal gases, those atoms' modes and an O₂'s spin states, less the chosen O's three modes for each O of the film that those atoms include or replace, and no other change in the film's vibrations or edges. To see whether the glass itself had relaxed, each of r²SCAN's forms was undone and relaxed, which can miss a gain. A form one hop away wasn't, and may include one. It's the end of a hop that was recorded, and others may end lower. In, Ga and Zn count as bonded to O, F or N within 2.65, 2.35 and 2.5 Å, and to Cl within 0.35 more. Two anions are bonded within 2.1 Å, or 2.3 with Cl. A metal's count of O leaves out an added O₂. Its bond to O is broken or made if it passes that length by 0.15 Å on both sides. Coordinates are in Å from the middle of the defect's anions, or from the O that has most of a lone hole, as are a form's distances to the chosen site and to other forms. The film's change leaves out any atom that is added or taken out, with its bonds.", "film's_making": "The film is modelled by 8 cubic, periodic and stoichiometric cells of 180 atoms, with no surface and no hydrogen of their own. A learned potential cooled each from a melt, at 10 K/ps from 1,900 to 700 K, at no pressure. r²SCAN relaxed the cells to zero pressure, though a cube keeps a shear stress of about 1 GPa, and aged them: it put a vacancy (neutral, and +2) or a proton at each O, or a hydride beside each metal atom, relaxed, undid that and relaxed again, and kept any form that was over 0.04 eV lower with no O–O or metal–metal bond. A wider search can still find lower ones. A sputtered or ALD film isn't made so, and its structure may differ.", "known_errors": "At 30 sites of ten such defects in three compositions, r²SCAN's search was repeated with up to twice the starts and other random shakes. Of their 55 forms, 51 kept their energy within 0.05 eV. The other four differed by 0.3 to 0.5 eV (20 to 35% of r²SCAN's mean gap), two each way, so a search can miss a lower form. The two that fell were among the five traps beside F or Cl, so the level (+1/−1) may well be too high, there by 0.15 eV. In cells four times as large, relaxed again in r²SCAN at the lower cutoff and with no new search, 55 formation energies moved by 0.13 eV, and 39 levels by 0.12 (root mean squares; both about 9% of that gap). Those of charged added O, of two holes and of two trapped electrons moved by up to 0.5. At the same structures, 16 r²SCAN levels differed in VASP by 0.04 eV, and 47 formation energies by 0.08 (root mean squares; 3 and 6% of that gap). From each method's conduction edge, 27 two-electron levels of added O, and of N, F or Cl in an O's place, lay on average 0.60 eV higher in r²SCAN than in the RPA with G₀W₀'s edge, and 0.42 higher in HSE06 (20 and 14% of G₀W₀'s gap). DD-PBE0's and HISS's differed from the RPA's by 2 and 4% of it (root mean squares).", "lab_check": "No energy or level of this defect in an amorphous film was compared with a measurement, so those and their trends with composition are unchecked. In crystals, the enthalpies of making ZnF₂ and GaF₃ from their metals' oxides and F₂, with O₂ given off, were compared with measured ones, at 298 K and with r²SCAN's harmonic modes. HSE06's were 2.5% off (0.05 eV for each F; a root mean square), within our bar of 0.2 eV, r²SCAN's and DD-PBE0's 3%, and HISS's 6%. In crystalline In₂O₃ and ZnO, r²SCAN's search found no form that traps further electrons. That agrees with measured films of In₂O₃ and (Mg,Zn)O, in which F is a shallow donor, though most of their F gives no carrier. HSE06's gap of amorphous InGaZnO₄ is 21% under measured ones, and DD-PBE0's and HISS's are 8 to 9% over.", "cell": {"atoms": "In48 Ga24 O108", "side_Å": 13.15, "film's_density_g/cm³": 6.44}, "site": "cell 2, site 101 (In2Ga), an O that was chosen at random, apart from its cell's others", "that_O_in_the_perfect_film": {"its_metals_(and_how_many_O_each_has)": "Ga at 1.83 Å (4 O), In at 2.03 Å (5 O), In at 2.11 Å (6 O)", "Bader_charge_e": -1.29, "electron's_potential_energy_over_the_mean_at_O_eV": 0.32, "atoms_within_3.5_Å_of_it_xyz": "O 0.00 0.00 0.00; Ga -1.37 0.10 -1.21; In 1.31 -1.54 -0.14; In -1.08 1.09 1.45; O -2.10 1.65 -0.38; O 0.35 -2.04 -2.01; O -2.56 -0.44 1.28; O -0.79 0.89 -2.76; O 2.72 -0.89 1.27; O 0.24 2.82 1.52; O 2.29 0.23 -2.26; O -2.43 -1.29 -1.73; O 2.69 1.84 0.30; Ga 2.33 1.92 -1.51; O -0.24 0.65 3.30; O 0.52 -3.41 0.57"}, "cell's_gap_eV": {"r²SCAN": 1.54, "HSE06": 2.53, "DD-PBE0": 3.31, "HISS": 3.49, "HSE06, relaxed": 2.58}, "calculated_static_permittivity_in_the_correction": 14.8, "charges": [{"charge": "+1", "starting_structures": "26", "it_is": "a fluoride ion", "its_anions": [{"atom": "F", "its_metals_(and_how_many_O_each_has)": "Ga at 2.01 Å (4 O), In at 2.15 Å (4 O), In at 2.32 Å (5 O)", "Bader_charge_e": -0.79}], "from_the_chosen_site_Å": 0.1, "film's_change": {"furthest_move": "O by 0.64 Å", "move_over_0.5_Å": "1 O and 1 Ga", "bonds_broken": "2 In–O"}, "atoms_within_3.5_Å_xyz": "F 0.00 0.00 0.00; Ga -1.79 0.20 -0.89; In 1.45 -1.58 -0.18; In -1.03 1.22 1.68; O -2.38 -0.38 1.21; O -2.00 1.84 -0.04; O 0.48 -2.07 -1.95; O -1.23 1.08 -2.45; O 2.77 -0.89 1.26; O -2.38 -1.34 -1.64; O 2.36 0.15 -2.16; O 0.42 2.80 1.62; O 2.78 1.82 0.30; Ga 2.42 1.91 -1.51; O 0.57 -3.36 0.61; O -0.14 0.70 3.42", "its_own_atoms'_wavenumbers_cm⁻¹": [423, 259, 191], "formation_energy_eV": {"r²SCAN": -1.17, "HSE06": -0.98, "DD-PBE0": -0.65, "HISS": -0.59, "HSE06, relaxed": -0.94}, "of_which_the_images'_correction_in_r²SCAN_eV": 0.11, "to_add_for_a_free_energy_eV": {"against": "1 bar of F₂ and 0.2 bar of O₂", "100 °C": -0.07}}, {"charge": "−1", "starting_structures": "41, of which 27 shared their charge with a band, or had no bond to hold it", "it_is": "a fluoride ion, with two electrons trapped near it", "its_anions": [{"atom": "F", "its_metals_(and_how_many_O_each_has)": "Ga at 1.88 Å (3 O), In at 2.27 Å (5 O)", "Bader_charge_e": -0.82}], "trapped_electrons": {"of_the_highest_filled_level": "In with 4 O has 20% (and gains 0.62 e), In with 4 O has 18% (and gains 0.54 e)", "closest_of_those_metals": "In–In at 2.84 Å, against 3.89 in the perfect film"}, "from_the_chosen_site_Å": 2.09, "film's_change": {"furthest_move": "O by 1.75 Å", "move_over_0.5_Å": "2 O, 1 In and 1 Ga", "bonds_broken": "2 In–O"}, "atoms_within_3.5_Å_xyz": "F 0.00 0.00 0.00; Ga -1.70 0.06 0.80; In 1.25 -0.44 -1.84; O 0.45 -2.54 0.20; O 2.59 -0.01 -0.30; O -2.27 1.27 -0.47; O -2.34 -1.57 0.35; O 1.02 2.65 0.09; O -1.47 1.39 2.03; O 0.05 1.07 -2.71; In 1.26 -1.78 2.04; O -0.28 -1.74 -2.44; Ga 2.46 1.65 0.54; In -1.08 2.86 0.61; Ga -1.10 -2.80 -0.87; Ga -1.59 1.69 -2.14; In -0.24 0.26 3.33", "its_own_atoms'_wavenumbers_cm⁻¹": [471, 242, 194], "trapped_electrons'_Kohn–Sham_level_from_the_conduction_edge_eV": {"r²SCAN": -0.37, "HSE06": -0.94, "DD-PBE0": -1.67, "HISS": -1.49, "HSE06, relaxed": -1.04}, "formation_energy_eV": {"r²SCAN": 1.16, "HSE06": 0.99, "DD-PBE0": 0.65, "HISS": 0.69, "HSE06, relaxed": 0.95}, "of_which_the_images'_correction_in_r²SCAN_eV": 0.06, "to_add_for_a_free_energy_eV": {"against": "1 bar of F₂ and 0.2 bar of O₂", "100 °C": -0.07}}], "between_the_charges'_forms_in_r²SCAN_Å": {"+1 and −1": 2.1}, "levels_from_the_conduction_edge_eV": {"(+1/−1)": {"r²SCAN": 1.16, "HSE06": 0.98, "DD-PBE0": 0.65, "HISS": 0.64, "HSE06, relaxed": 0.95}}, "stablest_of_these_charges_at_the_conduction_edge,_before_any_hop": {"r²SCAN": "+1", "HSE06": "+1", "DD-PBE0": "+1", "HISS": "+1", "HSE06, relaxed": "+1"}, "those_methods_agree_on_it": true, "formation_energy_of_this_site's_bare_vacancy,_before_any_settling_elsewhere,_by_charge_eV": {"+2": {"r²SCAN": 3.07, "HSE06": 3.1, "DD-PBE0": 3.8, "HISS": 4.07, "HSE06, relaxed": 3.15}, "0": {"r²SCAN": 3.7, "HSE06": 3.48, "DD-PBE0": 3.51, "HISS": 3.91, "HSE06, relaxed": 3.45}}, "energy_of_filling_it_from_½F₂,_with_electrons_at_the_conduction_edge_eV": {"from charge 0 to +1": {"r²SCAN": -4.87, "HSE06": -4.46, "DD-PBE0": -4.16, "HISS": -4.5, "HSE06, relaxed": -4.39}, "from charge +2 to +1": {"r²SCAN": -4.24, "HSE06": -4.08, "DD-PBE0": -4.44, "HISS": -4.66, "HSE06, relaxed": -4.09}}, "if_it_parts_into_that_vacancy_and_a_distant_ion": {"added_ions_compared_in_this_cell": 2, "formation_energy_of_the_lowest_at_−1_eV": {"r²SCAN": -2.89, "HSE06": -2.77, "DD-PBE0": -3.14, "HISS": -3.49, "HSE06, relaxed": -2.8}, "its_sum_with_the_neutral_vacancy's_eV": {"r²SCAN": 0.81, "HSE06": 0.71, "DD-PBE0": 0.37, "HISS": 0.43, "HSE06, relaxed": 0.65}, "that_sum_over_the_searched_form_at_−1_eV": {"r²SCAN": -0.34, "HSE06": -0.27, "DD-PBE0": -0.27, "HISS": -0.27, "HSE06, relaxed": -0.31}, "level_(+1/−1)_with_that_sum,_from_the_conduction_edge_eV": {"r²SCAN": 0.99, "HSE06": 0.85, "DD-PBE0": 0.51, "HISS": 0.51, "HSE06, relaxed": 0.79}}, "notes": ["At charge −1, in r²SCAN, the highest filled level lies within 0.55 eV of the conduction edge, so in a larger cell the band may take its electrons.", "At charge −1 the ion lies 2.1 Å from its site, so that form may be better seen as an added ion near a neutral vacancy.", "In r²SCAN, HSE06, DD-PBE0, HISS and relaxed HSE06 it's a shallow donor here, unless the ion can leave its site behind, and this form at −1 is at most metastable."], "note_on_the_runs": "A run of rough relaxations has up to four, with the time of all and the steps of the longest.", "run_times": ["rough r²SCAN relaxations of a search, in our DFT code, 28 runs (180 atoms): 170 to 1,582 s each on 4 vCPUs (AMD EPYC, Intel Xeon).", "relaxations with a learned potential, and not DFT (180 atoms): 9 s on one shared H100.", "r²SCAN relaxation and single point, in our DFT code, 3 runs (180 atoms): 259 to 275 s each on 8 vCPUs (AMD EPYC).", "single points in HSE06, DD-PBE0, HISS, with the search for lower states, in our DFT code, 2 runs (180 atoms): 43 s each on one H100.", "HSE06 relaxation and single point, in our DFT code, 2 runs (180 atoms): 29 to 36 s each on one H100.", "r²SCAN force constants by finite differences, in our DFT code, 3 runs (180 atoms): 261 to 601 s each on 8 vCPUs (AMD EPYC, Intel Xeon).", "the molecule F₂ in each method, with its modes, in our DFT code (2 atoms): 170 s on 8 vCPUs (AMD EPYC).", "the molecule O₂ in each method, in our DFT code (2 atoms): 82 s on one H200.", "rough r²SCAN relaxations of a search, in our DFT code (180 atoms): 46 s on 8 vCPUs (AMD EPYC).", "single points in HSE06, DD-PBE0, HISS, with the search for lower states, in our DFT code (180 atoms): 37 s on one H200.", "HSE06 relaxation and single point, in our DFT code (180 atoms): 24 s on one H200.", "single points in r²SCAN, HSE06, DD-PBE0, HISS, with the search for lower states, in our DFT code (180 atoms): 130 s on one H200.", "single points in HSE06, with the search for lower states, in our DFT code (180 atoms): 37 s on one H200."]}